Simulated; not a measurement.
{"formula": "Cu5SnAs", "space_group": "P4/mmm", "property": "optical response and colour of a metal", "method": {"name": "r²SCAN", "program": "dft", "known_error": "In our tests on 21 metals, its reflectance near 633 nm missed the measured one by 4 percentage points in the median, but by 19 to 28 in copper, TiN and AuAl₂, and in an earlier test by 38 in VN."}, "notes": ["The spectrum is that of independent particles, without local fields or spin–orbit coupling. The free electrons' damping isn't calculated, but taken as 0.1 eV. The transitions between bands are smeared by 0.1 eV, and their lifetimes, which would smooth peaks and dips, are left out.", "A reflectance is a flat surface's at normal incidence, and the colour is that of its mirror reflection in daylight. They and ε are means over polarisations. The film is free-standing and has that mean ε, and the sunlight is AM1.5G. The sphere is far smaller than the wavelength, and a value for a range is a mean over photon energy. The dip is the lowest clear local minimum from 390 to 750 nm, and its place is only rough.", "r²SCAN puts the filled d bands of Cu too high, so any transitions from them begin too low, in a true metal by some tenths of an eV.", "The lowest plasmon is taken as the first energy at which ε₁ rises through zero with an ε₂ under 2, or under 5 if that zero is sharp. The strongest peak of energy loss can lie far higher. Over 8 eV ε₁ often grazes zero, so the plasmon can be many eV wide, and another zero could have counted. Its energy hasn't been tested against measurement.", "The remaining notes are on the crystal's structure and ground state.", "r²SCAN puts grey tin, the reference for Sn, about 0.1 eV per atom too far below white tin, the metal (against the real difference in Mehl et al., arXiv:2010.07168). So a metal's formation energy can be about 0.1 eV too high for each Sn atom, as our fit to measured intermetallics also finds, with a wide scatter. That changes its energy above the hull only where elemental Sn is a competing phase."], "structure": {"cell": {"a": 4.008, "c": 6.342}, "sites": [["Cu", "1a", 0, 0, 0], ["Cu", "4i", 0, 0.5, 0.2805], ["Sn", "1c", 0.5, 0.5, 0], ["As", "1b", 0, 0, 0.5]], "relaxed_in": "r²SCAN", "starting_structure": "a calculated one from the Alexandria database"}, "values": {"unscreened_plasma_energy_of_free_electrons_eV": 5.86, "least_unscreened_plasma_energy_over_polarisations_eV": 5.66, "polarisation_of_plasmon_and_onset": "none, as they are those of the mean ε", "lowest_plasmon_eV": 14.81, "interband_onset_eV": null, "reflectance_percent": {"450 nm": 44, "550 nm": 48, "633 nm": 46, "650 nm": 47}, "permittivity_at_633_nm": {"ε1": 0.09, "ε2": 13}, "dip_in_reflectance": {"wavelength_nm": 470, "reflectance_percent": 43}, "interband_ε2": {"0.5 eV": 59, "0.75 eV": 39, "1 eV": 22, "1.25 eV": 16, "1.5 eV": 13, "2 eV": 12, "3 eV": 14, "5 eV": 7.3}, "colour_CIELAB": {"L*": 74, "a*": -3, "b*": 4, "C*": 5}, "sunlight_absorbed_by_an_opaque_piece_percent": 40, "daylight_through_a_10_nm_film_percent": 31, "width_of_hyperbolic_range_eV": 0.0, "absorption_of_a_small_sphere_in_water_um2_per_um3": {"400 to 700 nm": 17, "700 to 1350 nm": 7.7}, "mean_interband_ε2_from_800_to_2500_nm": 28}, "ground_state": {"method": "r²SCAN", "program": "dft", "energy_above_hull_meV_per_atom": 86, "magnetic_order": "none"}, "notes_on_the_results": {"notes": ["The free electrons' plasma energy is 5.86 eV (6.0 across c and 5.7 along c). The mean ε₁ first rises through zero at 1.95 eV, but with an ε₂ of 13 that is too damped to count as a plasmon. The lowest zero that is sharp, or has little loss, is the plasmon at 14.81 eV.", "Up to 8 eV, the mean ε₂ of the transitions between bands has local peaks of 59 at 0.5 eV and 17 at 3.2 eV. It is already over 1 at 0.3 eV, the lowest energy that is looked at, so no onset is given. A clear window, in which it stays under 1 just above the plasmon, is looked for only where the plasmon lies under 5 eV.", "At 633 nm, by axis, ε is 2.3 + 12i across c and −4.4 + 14i along c. Depending on the polarisation, it reflects 42% across c and 55% along c, a contrast of 13 points.", "The absorption of a small sphere of it in water has no strong, clear peak between 0.5 and 5 eV, but rises to 70 μm² per μm³ by 5 eV. The sphere's plasmon needs ε₁ near −3.5 and a small ε₂.", "From 2.49 eV to 3.34 eV, ε₁ is negative for one polarisation and positive for another, and that is the widest of several such stretches. But to count as hyperbolic it has to be larger in size than ε₂ in both, and no such range is 0.05 eV wide. Within that stretch it comes nearest at 2.84 eV, where ε is 4.7 + 12i across c and −2.5 + 14i along c."]}, "run_times": {"this_property": ["r²SCAN single point with independent-particle optics (7 atoms, 576 k-points, 95 bands, k·p interpolation between the k-points): 1.7 min on 4 vCPUs (Intel Xeon)."]}}